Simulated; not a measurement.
{"material": "amorphous SiO₂/largely crystalline HfO₂ with an oxide layer of 50% Sr and 50% Ti", "family": "dipole layers between amorphous silica and largely crystalline hafnia", "design": {"dopant": "Sr", "codopant": "Ti", "share": 50}, "added_cations_1e14_per_cm2": {"Sr": 3.63, "Ti": 3.63}, "method": "Learned potentials made this structure. NEP89 quenched the two films, and PET-MAD relaxed them, and then, with every mass set to 25 u, melted the middle of the stack at 5000 K, held it at 3200 K for 4.5 ps, cooled it to 1400 K in 9 ps and then to 100 K, and relaxed it. r²SCAN at 500 eV (PAW, Γ point, dipole correction) then relaxed it for up to 12 steps, towards 0.12 eV/Å. Atoms tagged 0 stayed where the potentials put them, and those tagged 2 moved as one body. The undoped stacks' and crystalline oxides' values were calculated beforehand in the DFT code, with the same PAW files. A threshold shift is the vacuum step of a blank, which is the same stack with a layer of HfO₂, less this stack's.", "check_against_measurements": "This method missed its check: for six elements, differences between mean shifts were 0.32 V off, where 0.25 was allowed and predicting no change gives 0.44. That supports a large change's direction, and not its size. The other quantities are unchecked. Measured with Sr alone, in other stacks: the most negative of five caps of unknown dose (Kirsch et al., Applied Physics Letters, 2008), whose shifts were 0.25 to 0.6 V in size (Sivasubramani et al., VLSI Symposium 2007). Measured with Ti alone, in other stacks: about +0.25 V for 1 nm of its oxide (Maeng et al., Applied Physics Letters 96, 082905, 2010).", "limits": "There is no silicon channel, gate metal or fixed charge, and the layer was put at the interface by hand. The potentials have no explicit long-range electrostatics. PET-MAD's energies favour large dipoles more than r²SCAN's do, so it probably exaggerates differences between layers. The slab's free faces can set its gap. The melt's height is fixed by an assumed volume for each oxide, which the added thickness mostly repeats.", "note": "This is one small glass. Its step scatters from glass to glass by 0.6 to 1.2 V, depending on the layer, so only the mean of many is a prediction. A state's shares are as the DFT code divides it among the atoms, and another division would give other shares.", "zero_of_the_shifts": "The blank only adds HfO₂ to HfO₂, which should shift nothing, yet its vacuum step lies 0.26 ± 0.05 V from that of the stack with no layer, for an unknown cause. So the zero of these shifts is unsure by about that much, and those from the blank were mostly more negative than the measured ones.", "threshold_shift_of_all_cells_V": {"mean": -0.597, "standard_error": 0.075, "cells": 128, "mean_from_the_stack_with_no_layer": -0.332}, "r2SCAN": {"vacuum_step_hafnia_less_silica_eV": -1.073, "slab_gap_eV": 3.813, "highest_filled_state_shares": {"O": 0.96, "Si": 0.02, "Hf": 0.02, "Sr": 0.01, "Ti": 0.0}, "lowest_empty_state_shares": {"O": 0.2, "Si": 0.0, "Hf": 0.06, "Sr": 0.01, "Ti": 0.73}, "threshold_shift_V": -0.52, "largest_force_left_eV_per_angstrom": 0.092, "dopants": {"Sr": {"effective_coordination_number": 5.76, "oxygen_bond_angstrom": 2.62, "share_of_its_oxygens_on_Si": 0.45, "share_of_its_oxygens_on_Hf": 0.64}, "Ti": {"effective_coordination_number": 3.86, "oxygen_bond_angstrom": 1.841, "share_of_its_oxygens_on_Si": 0.33, "share_of_its_oxygens_on_Hf": 0.56}}, "Si_O_Si_bridges": 41, "oxygens_on_one_Si": 14, "O_O_bonds": 0}, "structure_from_the_learned_potentials": {"cell_angstrom": [10.5, 10.5, 29.0], "elements": "O O O Si O Si O Si O O O Si Si O Si O Si O O Si O O O Si Si O O O Si Si O Si O Si O Si O Si O Si O O Si O Si O O O O Si O O O O O O O O O O Si O Si O Si O O O O O Si O O O O O Hf O Hf Hf Hf Hf O O O O Hf O O Hf O O Hf O O Hf O O Hf O O O Hf O O O O Hf O Hf Hf O O O Hf O Hf O Hf O Hf O O Hf O O O O O O O O O O Hf Hf O Hf O Hf O O Hf O O O Sr Ti O O Sr O Ti Sr Sr O O O O O Ti O Ti O", "tags": "00010110010111000001011011011100011010101001101101001010110000110101000111112111221121212222221222112111212122122211121211122221211211212212211211111111111111111111", "positions_angstrom": [[5.747, 2.725, 7.67], [1.735, 3.892, 5.701], [0.318, 4.396, 7.848], [6.243, 3.102, 9.194], [6.294, 5.914, 7.53], [4.753, 3.519, 11.853], [9.932, 5.252, 10.308], [0.259, 4.372, 6.22], [9.318, 0.576, 5.44], [10.042, 7.546, 12.431], [5.131, 6.697, 5.434], [9.796, 8.736, 11.341], [0.686, 4.938, 9.313], [4.627, 9.698, 14.132], [8.843, 1.992, 6.1], [10.344, 5.91, 5.817], [7.461, 5.685, 8.632], [9.013, 8.357, 6.08], [1.593, 8.544, 7.804], [6.799, 8.008, 10.698], [6.5, 4.325, 5.479], [5.734, 8.848, 9.75], [10.021, 10.161, 12.129], [5.953, 2.95, 6.081], [1.625, 7.948, 9.303], [8.315, 8.649, 10.703], [3.918, 0.04, 8.666], [1.549, 6.332, 9.253], [2.652, 7.51, 15.815], [4.308, 8.955, 9.017], [9.634, 3.344, 5.61], [9.035, 6.769, 6.282], [1.346, 0.962, 8.472], [1.698, 3.357, 11.586], [8.503, 1.894, 12.091], [6.416, 5.857, 5.901], [0.434, 8.573, 10.189], [2.049, 9.017, 6.321], [6.777, 1.791, 9.978], [10.226, 0.905, 8.503], [7.037, 6.536, 9.967], [4.352, 7.884, 7.773], [3.193, 3.701, 6.429], [1.555, 3.742, 10.006], [9.912, 9.77, 18.39], [0.735, 9.336, 5.464], [3.075, 8.379, 9.982], [4.255, 7.166, 15.479], [9.304, 1.963, 7.669], [6.975, 1.498, 11.569], [8.743, 6.346, 7.854], [9.842, 10.011, 7.776], [1.288, 4.711, 12.398], [4.4, 3.028, 5.516], [9.755, 1.052, 10.008], [3.531, 5.275, 6.91], [5.166, 3.815, 10.264], [9.265, 5.229, 16.021], [7.236, 1.981, 5.765], [2.794, 10.474, 6.428], [9.833, 9.723, 6.176], [7.792, 6.409, 5.326], [9.906, 1.2, 11.595], [9.715, 10.463, 19.826], [3.943, 6.858, 6.536], [0.67, 2.134, 11.988], [7.516, 4.09, 8.949], [2.637, 9.145, 16.253], [2.828, 7.73, 5.723], [3.059, 2.506, 7.552], [2.815, 0.906, 7.781], [6.618, 10.493, 11.893], [0.726, 2.996, 17.511], [2.508, 5.62, 19.427], [6.928, 2.0, 17.517], [2.329, 8.102, 19.975], [0.534, 5.573, 23.244], [3.241, 2.892, 11.84], [7.721, 0.624, 16.204], [3.859, 0.472, 15.63], [2.285, 8.238, 22.139], [7.533, 5.574, 23.244], [7.043, 0.703, 14.357], [4.228, 8.281, 18.132], [7.534, 6.826, 21.66], [5.914, 7.939, 20.092], [9.283, 8.237, 22.142], [5.623, 2.54, 19.865], [7.532, 4.102, 21.856], [5.78, 2.986, 22.146], [0.532, 9.353, 21.856], [9.282, 4.426, 23.671], [7.535, 0.322, 23.25], [7.531, 1.576, 21.668], [7.071, 7.373, 17.626], [0.533, 0.321, 23.25], [5.788, 9.675, 23.671], [2.283, 4.424, 23.673], [0.347, 1.418, 16.025], [2.12, 2.922, 19.997], [7.536, 9.355, 21.852], [2.13, 6.623, 17.084], [6.022, 3.716, 18.099], [3.638, 0.668, 17.697], [5.778, 1.618, 23.622], [4.588, 2.23, 15.02], [2.282, 6.866, 23.611], [0.66, 6.84, 19.489], [5.783, 6.869, 23.613], [4.032, 5.574, 23.242], [2.146, 4.563, 17.698], [4.03, 4.101, 21.853], [9.281, 9.673, 23.674], [9.285, 1.616, 23.622], [5.793, 8.208, 16.43], [8.474, 9.811, 17.684], [7.374, 6.605, 19.399], [2.281, 1.614, 23.624], [2.54, 9.454, 18.326], [5.781, 4.428, 23.668], [4.135, 6.864, 19.576], [0.507, 0.414, 17.782], [1.784, 7.373, 14.478], [2.281, 2.984, 22.148], [0.533, 6.826, 21.658], [4.034, 6.826, 21.658], [2.286, 9.672, 23.669], [5.836, 10.168, 16.6], [9.286, 6.867, 23.616], [9.059, 2.503, 16.11], [0.151, 5.283, 18.371], [0.533, 1.574, 21.666], [7.858, 4.711, 18.408], [9.226, 7.437, 19.89], [9.281, 2.986, 22.147], [3.714, 1.862, 19.414], [4.03, 1.575, 21.666], [5.786, 8.238, 22.139], [5.547, 5.471, 19.23], [4.035, 0.321, 23.249], [4.038, 9.354, 21.855], [9.409, 2.768, 19.992], [0.462, 1.708, 19.585], [0.533, 4.101, 21.856], [2.059, 1.161, 15.147], [2.826, 4.387, 15.761], [7.663, 3.585, 14.352], [9.393, 4.203, 17.361], [8.932, 5.06, 13.055], [5.994, 2.564, 12.36], [7.264, 0.544, 19.585], [4.697, 4.635, 13.081], [6.348, 9.645, 13.564], [3.858, 7.203, 12.981], [9.712, 7.76, 15.018], [0.453, 8.516, 18.214], [9.617, 0.002, 15.447], [5.801, 4.389, 16.104], [2.295, 0.356, 19.755], [6.16, 7.958, 12.195], [4.377, 3.998, 15.023], [7.117, 8.468, 14.856], [10.176, 5.661, 12.102], [3.89, 3.446, 18.074]]}, "structure_after_r2SCAN": {"cell_angstrom": [10.5, 10.5, 29.0], "elements": "O O O Si O Si O Si O O O Si Si O Si O Si O O Si O O O Si Si O O O Si Si O Si O Si O Si O Si O Si O O Si O Si O O O O Si O O O O O O O O O O Si O Si O Si O O O O O Si O O O O O Hf O Hf Hf Hf Hf O O O O Hf O O Hf O O Hf O O Hf O O Hf O O O Hf O O O O Hf O Hf Hf O O O Hf O Hf O Hf O Hf O O Hf O O O O O O O O O O Hf Hf O Hf O Hf O O Hf O O O Sr Ti O O Sr O Ti Sr Sr O O O O O Ti O Ti O", "tags": "00010110010111000001011011011100011010101001101101001010110000110101000111112111221121212222221222112111212122122211121211122221211211212212211211111111111111111111", "positions_angstrom": [[5.747, 2.725, 7.67], [1.735, 3.892, 5.701], [0.318, 4.396, 7.848], [6.282, 3.062, 9.17], [6.294, 5.914, 7.53], [4.729, 3.327, 11.748], [10.026, 5.26, 10.333], [0.259, 4.372, 6.22], [9.318, 0.576, 5.44], [10.009, 7.478, 12.422], [5.131, 6.697, 5.434], [9.821, 8.649, 11.319], [0.737, 4.908, 9.309], [4.546, 9.383, 13.818], [8.843, 1.992, 6.1], [10.344, 5.91, 5.817], [7.461, 5.685, 8.632], [9.013, 8.357, 6.08], [1.593, 8.544, 7.804], [6.826, 8.002, 10.596], [6.5, 4.325, 5.479], [5.801, 8.847, 9.622], [10.062, 10.085, 12.07], [5.953, 2.95, 6.081], [1.673, 7.901, 9.284], [8.357, 8.589, 10.64], [3.918, 0.04, 8.666], [1.652, 6.277, 9.224], [2.623, 7.082, 15.561], [4.332, 8.963, 8.995], [9.634, 3.344, 5.61], [9.035, 6.769, 6.282], [1.346, 0.962, 8.472], [1.718, 3.239, 11.516], [8.476, 1.761, 12.071], [6.416, 5.857, 5.901], [0.477, 8.468, 10.19], [2.049, 9.017, 6.321], [6.849, 1.736, 9.894], [10.226, 0.905, 8.503], [7.036, 6.508, 9.948], [4.352, 7.884, 7.773], [3.193, 3.701, 6.429], [1.562, 3.653, 9.947], [9.887, 9.308, 18.028], [0.735, 9.336, 5.464], [3.118, 8.354, 9.966], [4.234, 6.795, 15.183], [9.304, 1.963, 7.669], [6.978, 1.345, 11.47], [8.743, 6.346, 7.854], [9.842, 10.011, 7.776], [1.424, 4.61, 12.334], [4.4, 3.028, 5.516], [9.741, 1.027, 9.993], [3.531, 5.275, 6.91], [5.16, 3.719, 10.202], [9.181, 4.784, 15.83], [7.236, 1.981, 5.765], [2.794, 10.474, 6.428], [9.833, 9.723, 6.176], [7.792, 6.409, 5.326], [9.903, 1.119, 11.574], [9.695, 10.006, 19.456], [3.943, 6.858, 6.536], [0.645, 2.077, 11.973], [7.516, 4.09, 8.949], [2.601, 8.734, 15.913], [2.828, 7.73, 5.723], [3.059, 2.506, 7.552], [2.815, 0.906, 7.781], [6.618, 10.322, 11.676], [0.729, 2.5, 17.223], [2.501, 5.161, 19.176], [6.974, 1.626, 17.197], [2.318, 7.677, 19.584], [0.532, 5.126, 22.852], [3.235, 2.669, 11.701], [7.708, 0.245, 15.873], [3.816, 0.137, 15.3], [2.283, 7.791, 21.747], [7.531, 5.127, 22.852], [6.949, 0.48, 14.103], [4.26, 7.935, 17.786], [7.532, 6.38, 21.268], [5.906, 7.517, 19.701], [9.281, 7.79, 21.75], [5.629, 2.09, 19.514], [7.529, 3.656, 21.464], [5.778, 2.54, 21.754], [0.53, 8.906, 21.464], [9.28, 3.979, 23.279], [7.532, -0.125, 22.858], [7.529, 1.129, 21.276], [7.093, 6.936, 17.228], [0.531, -0.126, 22.858], [5.786, 9.228, 23.279], [2.281, 3.977, 23.281], [0.33, 0.996, 15.682], [2.114, 2.49, 19.592], [7.534, 8.908, 21.46], [2.219, 6.256, 16.927], [6.021, 3.304, 17.8], [3.587, 0.262, 17.345], [5.776, 1.172, 23.23], [4.497, 1.929, 14.751], [2.279, 6.42, 23.219], [0.672, 6.404, 19.107], [5.781, 6.422, 23.222], [4.03, 5.127, 22.85], [2.14, 4.074, 17.479], [4.028, 3.654, 21.462], [9.279, 9.226, 23.282], [9.282, 1.17, 23.23], [5.741, 7.854, 16.176], [8.457, 9.346, 17.308], [7.372, 6.189, 19.026], [2.278, 1.167, 23.232], [2.505, 9.035, 17.96], [5.778, 3.981, 23.276], [4.112, 6.449, 19.188], [0.492, -0.064, 17.41], [1.708, 6.881, 14.268], [2.279, 2.537, 21.756], [0.531, 6.379, 21.266], [4.031, 6.38, 21.266], [2.283, 9.225, 23.277], [5.805, 9.817, 16.311], [9.283, 6.42, 23.224], [9.07, 2.091, 15.79], [0.172, 4.812, 18.05], [0.531, 1.127, 21.274], [7.851, 4.286, 18.157], [9.226, 7.009, 19.502], [9.279, 2.539, 21.755], [3.713, 1.411, 19.063], [4.028, 1.128, 21.274], [5.784, 7.791, 21.747], [5.52, 5.069, 18.849], [4.033, -0.126, 22.857], [4.036, 8.907, 21.463], [9.413, 2.328, 19.577], [0.457, 1.253, 19.193], [0.531, 3.654, 21.464], [2.022, 0.762, 14.776], [2.754, 4.049, 15.536], [7.703, 3.369, 14.173], [9.371, 3.714, 17.131], [9.046, 4.933, 13.0], [5.96, 2.371, 12.252], [7.238, 0.07, 19.221], [4.65, 4.44, 12.95], [6.29, 9.392, 13.329], [3.788, 6.959, 12.731], [9.555, 7.449, 14.99], [0.411, 8.052, 17.805], [9.582, -0.394, 15.099], [5.793, 4.045, 15.853], [2.275, -0.083, 19.408], [6.115, 7.834, 12.039], [4.328, 3.698, 14.816], [7.092, 8.24, 14.601], [10.314, 5.604, 12.137], [3.909, 2.99, 17.744]]}, "run_times": ["melt and quench of 2 cells with the learned potential PET-MAD, 64 runs (164 atoms): 2,207 to 5,026 s each on 4 vCPUs (AMD EPYC, Intel Xeon).", "r²SCAN relaxation, 128 runs (164 atoms): 118 to 1,129 s each on 16 vCPUs (AMD EPYC, Intel Xeon).", "HSE06 single point, 4 runs (164 atoms): 443 to 894 s each on 16 vCPUs (AMD EPYC, Intel Xeon)."]}